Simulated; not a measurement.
{"formula": "SrOsO3", "space_group": "Pnma", "property": "a calculation that gave no result", "of": {"calculation": "magnetocrystalline anisotropy", "settings": {"functional": "r2SCAN", "self-consistent": false}}, "method": {"name": "magnetocrystalline anisotropy, for the crystal as relaxed in r²SCAN", "program": "dft"}, "notes": ["The remaining notes are on the crystal's structure and ground state.", "A real form can lie above another if it is made at high pressure or temperature. DFT can also misrank two forms, as r²SCAN puts rutile above anatase, and hcp Co above bcc.", "Without a U, r²SCAN can turn an insulating oxide or halide with moments into a metal.", "The magnetic orders were compared without spin–orbit coupling, which is strong on Os, and can change which is lowest.", "r²SCAN can give a metal moments that are too large, or that the real one lacks, and can choose the wrong order."], "caution": "The crystal's structure or ground state is in some doubt; see the notes after the results.", "structure": {"cell": {"a": 5.563, "b": 7.905, "c": 5.608}, "sites": [["Sr", "4c", 0.0263, 0.25, 0.4964], ["Os", "4a", 0, 0, 0], ["O", "4c", 0.4957, 0.25, 0.5606], ["O", "8d", 0.2176, 0.5312, 0.7179]], "relaxed_in": "r²SCAN", "starting_structure": "a calculated one from the Materials Project"}, "ground_state": {"method": "r²SCAN", "program": "dft", "energy_above_hull_meV_per_atom": 70, "magnetic_order": "ferromagnetic"}, "notes_on_the_results": {"notes": ["The anisotropy is not settled, since the spins' response to spin–orbit coupling could not be solved.", "The remaining notes are on the crystal's structure and ground state.", "Another structure of this formula, one from Alexandria in space group C2/m, lies 68 meV per atom below the crystal.", "Spin–orbit coupling takes the ground state's density of states at the Fermi level from 0.22 to 0.30 per eV per atom.", "By the formula's charges, its Os has four 5d electrons, and in an octahedron spin–orbit coupling usually leaves such an ion with no moment (J = 0). So the real crystal may well have no moments on Os, and no order of them. In our tests K₂OsBr₆ and Ba₂YIrO₆ kept their moments even with the coupling, though both are really non-magnetic (Warzanowski et al., doi:10.1103/PhysRevB.108.125120, 2023; and Hammerath et al., arXiv:1707.06027, 2017)."]}, "run_times": {"this_calculation": ["r²SCAN single point with force-theorem magnetic anisotropy, stopped by an error (20 atoms, 245 k-points, spin-polarised): 77 s on 16 vCPUs (AMD EPYC)."]}}